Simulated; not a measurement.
{"material": "amorphous SiO₂/largely crystalline HfO₂ with an oxide layer of U, at 10.9×10¹⁴ cations/cm²", "family": "thinner and thicker dipole layers between amorphous silica and largely crystalline hafnia", "design": {"dopant": "U", "codopant": null, "share": 50, "cations": 12}, "added_cations_1e14_per_cm2": {"U": 10.88}, "method": "Learned potentials made this structure. NEP89 quenched the two films, and PET-MAD relaxed them, and then, with every mass set to 25 u, melted the middle of the stack at 5000 K, held it at 3200 K for 4.5 ps, cooled it to 1400 K in 9 ps and then to 100 K, and relaxed it. r²SCAN at 500 eV (PAW, Γ point, dipole correction) then relaxed it for up to 12 steps, towards 0.12 eV/Å. Atoms tagged 0 stayed where the potentials put them, and those tagged 2 moved as one body. The undoped stacks' and crystalline oxides' values were calculated beforehand in the DFT code, with the same PAW files. A threshold shift is the vacuum step of a blank, which is the same stack with a layer of HfO₂, less this stack's. The blank's layer has as many cations as this one. What HSE06 adds to the blank is taken from a blank with eight. No cell was tested for whether bonds still join the silica to the hafnia.", "check_against_measurements": "At this dose the method failed its check. With La, Al and Y, mean shifts from the blank were 0.37 V off, where predicting no shift gives 0.29, though the three came out in the measured order. From the stack with no layer, which wasn't the check's zero, they were 0.20 V off. The measured values were interpolated or scaled from other doses, and the other elements and quantities are unchecked at this one. No measured shift was compared for U.", "limits": "There is no silicon channel, gate metal or fixed charge, and the layer was put at the interface by hand. The potentials have no explicit long-range electrostatics. PET-MAD's energies favour large dipoles more than r²SCAN's do, so it probably exaggerates differences between layers. The slab's free faces can set its gap. The melt's height is fixed by an assumed volume for each oxide, which the added thickness mostly repeats.", "note": "This is one small glass. Its step scatters from glass to glass by 0.6 to 1.2 V, depending on the layer, so only the mean of many is a prediction. A state's shares are as the DFT code divides it among the atoms, and another division would give other shares.", "zero_of_the_shifts": "The blank only adds HfO₂ to HfO₂, which should shift nothing, yet its vacuum step lies 0.41 ± 0.05 V from that of the stack with no layer, for an unknown cause. So the zero of these shifts is unsure by about that much, and those from the blank were mostly more negative than the measured ones. This layer's mean shift is negative from the blank and positive from the stack with no layer, so the calculation doesn't show which way it moves a threshold.", "threshold_shift_of_all_cells_V": {"mean": -0.301, "standard_error": 0.068, "cells": 117, "mean_from_the_stack_with_no_layer": 0.096}, "r2SCAN": {"vacuum_step_hafnia_less_silica_eV": -1.588, "slab_gap_eV": 1.623, "highest_filled_state_shares": {"Si": 0.0, "O": 0.92, "Hf": 0.06, "U": 0.02}, "lowest_empty_state_shares": {"Si": 0.0, "O": 0.07, "Hf": 0.0, "U": 0.92}, "threshold_shift_V": -0.994, "largest_force_left_eV_per_angstrom": 0.475, "dopants": {"U": {"effective_coordination_number": 4.48, "oxygen_bond_angstrom": 2.008, "share_of_its_oxygens_on_Si": 0.14, "share_of_its_oxygens_on_Hf": 0.48}}, "Si_O_Si_bridges": 44, "oxygens_on_one_Si": 8, "O_O_bonds": 0}, "structure_from_the_learned_potentials": {"cell_angstrom": [10.5, 10.5, 33.0], "elements": "Si O O O O O Si O O O O O Si Si O Si O O O Si O O O Si O Si Si Si O O Si Si O Si Si Si O O O Si Si O Si O O Si O O O O O Si O Si O O O O Si O Si O Si O O O O O O O O O O O O O O O Hf Hf O O O O O Hf Hf Hf Hf O O O O O O O Hf O Hf Hf O Hf O Hf Hf O O O O O Hf O O O O O O Hf O O O Hf O O Hf Hf O Hf O O Hf O Hf Hf O Hf O O O O O O Hf Hf O O U O O O O O O O O U O O O O O U O O O O O O O O O U O O O O O U O O U U U O U O O O O U U U", "tags": "110111110011111110000100100001110110001000001000001010101010001011100111111222121221212111212211212222212221112112122112121111122212212211122211111111111111111111111111111111111111111111111111", "positions_angstrom": [[9.752, 1.179, 11.928], [1.529, 3.87, 12.199], [5.498, 1.942, 7.959], [4.724, 7.543, 12.156], [8.263, 1.648, 12.442], [3.373, 7.88, 10.075], [2.401, 6.751, 9.516], [5.172, 10.072, 17.743], [8.62, 5.064, 6.859], [3.021, 6.167, 8.165], [1.202, 9.605, 17.61], [2.839, 8.819, 13.636], [4.699, 8.468, 10.753], [6.868, 0.794, 12.486], [3.527, 8.898, 23.936], [8.489, 9.021, 11.893], [8.826, 7.899, 10.785], [2.45, 4.68, 5.956], [6.457, 4.384, 8.188], [3.416, 8.642, 6.42], [3.221, 0.674, 7.599], [7.678, 5.847, 11.977], [1.993, 8.897, 7.216], [6.089, 3.212, 7.136], [10.239, 5.7, 11.4], [8.752, 9.887, 7.481], [2.376, 6.126, 6.65], [6.188, 8.374, 7.971], [5.011, 3.895, 6.133], [3.748, 1.685, 10.038], [1.3, 5.376, 11.718], [4.192, 1.048, 11.44], [9.232, 0.253, 6.182], [8.794, 6.263, 10.866], [1.836, 2.486, 12.964], [0.744, 7.982, 7.742], [3.233, 3.182, 7.952], [9.786, 8.64, 7.654], [0.994, 7.53, 9.266], [7.53, 5.58, 7.975], [8.826, 3.444, 6.76], [0.48, 1.343, 7.799], [0.002, 1.269, 6.239], [3.533, 9.895, 5.39], [2.151, 5.426, 10.352], [3.462, 3.5, 6.352], [7.404, 2.807, 6.289], [4.726, 8.61, 7.353], [8.807, 0.345, 8.8], [3.287, 2.171, 5.445], [6.994, 1.268, 18.682], [3.953, 1.818, 8.5], [8.066, 8.25, 13.266], [2.821, 0.724, 5.992], [2.059, 6.51, 12.612], [9.991, 2.781, 5.832], [5.648, 1.639, 11.835], [9.069, 2.975, 8.302], [3.326, 7.375, 13.158], [6.768, 6.92, 7.553], [9.789, 1.638, 8.859], [0.836, 6.633, 6.812], [4.421, 7.186, 15.853], [7.237, 9.408, 7.307], [4.353, 9.962, 11.237], [10.133, 1.769, 10.436], [0.417, 1.679, 12.921], [3.229, 7.18, 5.739], [1.272, 0.677, 5.478], [8.36, 5.786, 9.374], [3.294, 5.645, 20.038], [5.9, 8.402, 9.622], [1.403, 3.894, 22.788], [9.119, 5.48, 23.92], [2.24, 2.857, 14.458], [10.046, 5.441, 27.561], [1.989, 5.446, 27.6], [7.558, 3.698, 25.792], [5.417, 4.081, 16.16], [0.841, 0.191, 27.181], [6.563, 7.131, 18.816], [10.084, 3.69, 25.604], [1.991, 8.94, 27.601], [9.191, 4.006, 21.829], [4.791, 5.452, 27.542], [10.198, 0.216, 23.526], [3.422, 8.945, 26.066], [10.114, 3.482, 23.558], [2.346, 2.002, 22.417], [5.283, 4.351, 19.265], [4.793, 1.952, 27.544], [6.005, 4.83, 14.39], [10.083, 7.192, 25.604], [4.832, 7.197, 25.584], [8.95, 1.85, 23.888], [4.32, 8.388, 19.806], [8.674, 5.448, 26.088], [6.21, 6.624, 21.553], [8.674, 1.948, 26.088], [0.842, 7.193, 27.183], [7.56, 7.2, 25.793], [6.082, 0.2, 27.176], [4.791, 8.95, 27.54], [6.214, 2.736, 20.188], [0.843, 3.692, 27.183], [2.303, 0.192, 25.783], [4.831, 3.696, 25.588], [1.707, 1.803, 17.93], [9.721, 9.383, 19.949], [6.406, 5.486, 23.826], [6.084, 3.699, 27.175], [0.873, 9.017, 23.761], [3.735, 5.4, 23.871], [7.231, 5.45, 27.605], [3.704, 1.904, 23.921], [2.306, 3.696, 25.786], [10.047, 8.948, 27.56], [7.681, 5.444, 22.245], [6.242, 2.02, 23.838], [1.993, 1.942, 27.6], [4.798, 5.98, 16.866], [6.084, 7.2, 27.173], [8.917, 9.032, 23.915], [6.536, 3.841, 21.84], [5.232, 7.196, 23.408], [4.682, 10.407, 19.921], [5.855, 1.058, 21.311], [3.423, 1.945, 26.069], [7.234, 1.952, 27.61], [7.556, 0.202, 25.794], [2.593, 5.344, 22.034], [7.231, 8.951, 27.606], [3.422, 5.447, 26.068], [5.309, 0.39, 23.345], [2.303, 7.195, 25.781], [8.674, 8.951, 26.087], [3.735, 7.186, 22.03], [0.43, 8.531, 15.183], [0.927, 1.825, 23.874], [4.83, 0.198, 25.587], [10.051, 1.942, 27.557], [10.082, 0.188, 25.601], [10.069, 7.379, 23.532], [5.201, 3.678, 23.499], [3.301, 8.168, 16.413], [0.773, 5.361, 20.655], [2.405, 8.841, 22.291], [0.683, 1.075, 15.693], [9.171, 7.012, 21.66], [1.097, 0.27, 21.967], [1.34, 6.765, 22.858], [8.029, 3.252, 19.542], [3.613, 3.494, 16.899], [5.876, 1.998, 16.104], [10.173, 1.801, 20.258], [7.998, 2.151, 17.175], [9.746, 10.05, 11.976], [9.412, 0.51, 17.982], [8.893, 2.51, 15.561], [1.493, 4.336, 18.393], [3.004, 1.506, 12.412], [0.747, 0.289, 19.085], [3.947, 6.531, 14.411], [3.72, 0.114, 21.944], [0.67, 4.672, 15.809], [8.89, 8.046, 17.952], [6.029, 9.006, 23.35], [8.278, 6.195, 15.056], [5.752, 8.076, 15.412], [9.162, 5.508, 19.26], [7.185, 9.964, 11.581], [9.994, 3.748, 19.803], [3.859, 3.592, 21.952], [9.866, 3.12, 17.77], [4.476, 1.89, 19.246], [7.461, 10.352, 16.444], [7.091, 4.018, 17.11], [4.997, 6.488, 19.516], [2.003, 2.715, 20.465], [3.42, 0.234, 15.572], [10.344, 7.134, 19.832], [3.025, 3.306, 18.823], [5.56, 10.4, 15.852], [0.9, 7.053, 18.391], [1.869, 9.525, 15.5], [2.631, 0.012, 19.665], [6.705, 9.56, 20.046], [1.467, 8.343, 20.687], [6.286, 0.291, 13.931], [0.792, 2.91, 16.016], [6.976, 6.561, 13.863], [7.9, 9.449, 18.604]]}, "structure_after_r2SCAN": {"cell_angstrom": [10.5, 10.5, 33.0], "elements": "Si O O O O O Si O O O O O Si Si O Si O O O Si O O O Si O Si Si Si O O Si Si O Si Si Si O O O Si Si O Si O O Si O O O O O Si O Si O O O O Si O Si O Si O O O O O O O O O O O O O O O Hf Hf O O O O O Hf Hf Hf Hf O O O O O O O Hf O Hf Hf O Hf O Hf Hf O O O O O Hf O O O O O O Hf O O O Hf O O Hf Hf O Hf O O Hf O Hf Hf O Hf O O O O O O Hf Hf O O U O O O O O O O O U O O O O O U O O O O O O O O O U O O O O O U O O U U U O U O O O O U U U", "tags": "110111110011111110000100100001110110001000001000001010101010001011100111111222121221212111212211212222212221112112122112121111122212212211122211111111111111111111111111111111111111111111111111", "positions_angstrom": [[9.932, 1.157, 11.897], [1.643, 3.825, 12.098], [5.498, 1.942, 7.959], [4.734, 7.47, 11.993], [8.448, 1.625, 12.403], [3.355, 8.086, 9.942], [2.459, 6.84, 9.502], [5.506, 10.181, 17.833], [8.62, 5.064, 6.859], [3.021, 6.167, 8.165], [1.903, 9.656, 17.882], [3.056, 8.687, 13.726], [4.704, 8.501, 10.701], [7.065, 0.769, 12.491], [4.526, 8.848, 24.185], [8.687, 8.981, 11.887], [8.94, 7.882, 10.74], [2.45, 4.68, 5.956], [6.457, 4.384, 8.188], [3.416, 8.642, 6.42], [3.221, 0.674, 7.599], [7.884, 5.825, 12.008], [1.993, 8.897, 7.216], [6.089, 3.212, 7.136], [10.419, 5.74, 11.389], [8.752, 9.887, 7.481], [2.376, 6.126, 6.65], [6.188, 8.374, 7.971], [5.011, 3.895, 6.133], [3.845, 1.655, 10.052], [1.477, 5.384, 11.771], [4.334, 1.062, 11.465], [9.232, 0.253, 6.182], [8.948, 6.249, 10.827], [1.969, 2.511, 12.976], [0.744, 7.982, 7.742], [3.233, 3.182, 7.952], [9.786, 8.64, 7.654], [0.993, 7.504, 9.262], [7.53, 5.58, 7.975], [8.826, 3.444, 6.76], [0.48, 1.343, 7.799], [0.002, 1.269, 6.239], [3.533, 9.895, 5.39], [2.381, 5.592, 10.467], [3.462, 3.5, 6.352], [7.404, 2.807, 6.289], [4.726, 8.61, 7.353], [8.807, 0.345, 8.8], [3.287, 2.171, 5.445], [7.122, 1.591, 18.887], [3.953, 1.818, 8.5], [8.42, 8.161, 13.285], [2.821, 0.724, 5.992], [2.256, 6.34, 12.85], [9.991, 2.781, 5.832], [5.823, 1.588, 11.847], [9.069, 2.975, 8.302], [3.567, 7.267, 13.191], [6.768, 6.92, 7.553], [9.789, 1.638, 8.859], [0.836, 6.633, 6.812], [4.876, 7.187, 15.84], [7.237, 9.408, 7.307], [4.464, 9.968, 11.315], [10.237, 1.768, 10.408], [0.599, 1.629, 12.901], [3.229, 7.18, 5.739], [1.272, 0.677, 5.478], [8.407, 5.765, 9.373], [4.12, 5.628, 20.323], [5.933, 8.424, 9.612], [2.46, 3.994, 23.272], [10.173, 5.492, 24.259], [2.306, 2.975, 14.461], [11.072, 5.477, 27.908], [3.015, 5.482, 27.947], [8.583, 3.734, 26.139], [6.006, 4.07, 16.302], [1.867, 0.227, 27.528], [7.321, 7.336, 18.931], [11.109, 3.726, 25.95], [3.016, 8.976, 27.947], [10.164, 3.897, 22.207], [5.816, 5.488, 27.889], [11.19, 0.245, 23.859], [4.447, 8.981, 26.412], [11.157, 3.511, 23.928], [3.315, 2.019, 22.686], [6.44, 4.852, 19.824], [5.818, 1.988, 27.89], [6.611, 4.706, 14.438], [11.109, 7.228, 25.951], [5.858, 7.233, 25.93], [9.978, 1.878, 24.264], [5.248, 8.682, 20.378], [9.7, 5.484, 26.435], [7.296, 6.775, 21.882], [9.699, 1.984, 26.434], [1.867, 7.229, 27.529], [8.585, 7.236, 26.139], [7.108, 0.236, 27.522], [5.817, 8.986, 27.886], [6.832, 2.938, 20.668], [1.868, 3.728, 27.529], [3.329, 0.228, 26.129], [5.857, 3.732, 25.934], [2.222, 1.891, 18.292], [10.446, 8.954, 19.963], [7.431, 5.596, 24.16], [7.109, 3.735, 27.522], [1.942, 9.066, 24.048], [4.738, 5.443, 24.187], [8.257, 5.486, 27.952], [4.689, 2.019, 24.247], [3.331, 3.732, 26.132], [11.072, 8.985, 27.906], [8.732, 5.498, 22.586], [7.228, 2.036, 24.114], [3.019, 1.978, 27.947], [5.468, 6.004, 16.743], [7.109, 7.236, 27.519], [9.969, 9.047, 24.271], [7.532, 3.924, 22.262], [6.237, 7.272, 23.749], [5.58, 10.657, 19.893], [6.638, 1.111, 21.532], [4.448, 1.981, 26.415], [8.26, 1.988, 27.957], [8.581, 0.238, 26.14], [3.591, 5.336, 22.332], [8.257, 8.987, 27.953], [4.447, 5.483, 26.414], [6.236, 0.457, 23.64], [3.328, 7.231, 26.127], [9.699, 8.987, 26.433], [4.81, 7.109, 22.257], [0.801, 8.667, 15.377], [1.95, 1.835, 24.162], [5.856, 0.234, 25.933], [11.077, 1.978, 27.903], [11.107, 0.225, 25.948], [11.153, 7.432, 23.918], [6.197, 3.736, 23.864], [3.63, 8.005, 16.415], [1.628, 5.286, 20.992], [3.423, 8.934, 22.482], [1.266, 1.042, 15.961], [10.16, 7.088, 22.16], [2.002, 0.297, 22.231], [2.334, 6.912, 22.906], [8.747, 3.002, 20.032], [4.245, 3.582, 17.185], [6.373, 1.985, 16.173], [10.996, 1.596, 20.517], [8.487, 2.059, 17.559], [9.931, 10.024, 11.904], [9.876, 0.439, 18.321], [9.438, 2.346, 15.942], [1.983, 4.388, 18.588], [3.208, 1.576, 12.485], [1.516, 0.207, 19.409], [4.489, 6.538, 14.349], [4.529, 0.268, 22.342], [0.91, 4.623, 16.068], [9.713, 7.925, 17.52], [7.003, 9.096, 23.669], [8.511, 6.314, 15.288], [6.109, 8.224, 15.441], [9.77, 5.457, 20.03], [7.346, 9.885, 11.659], [10.644, 3.647, 20.14], [4.936, 3.603, 22.194], [10.353, 3.139, 18.119], [5.03, 2.31, 19.717], [7.905, 10.344, 16.699], [7.566, 3.945, 17.395], [5.917, 6.724, 20.12], [2.672, 2.929, 20.874], [3.926, 0.161, 15.557], [11.323, 7.043, 20.369], [3.545, 3.498, 19.108], [6.04, 10.449, 15.946], [1.681, 7.009, 18.8], [2.33, 9.516, 15.609], [3.507, 0.223, 19.853], [7.629, 9.805, 19.746], [2.402, 8.606, 20.884], [6.65, 0.324, 13.997], [1.212, 2.896, 16.296], [7.357, 6.49, 13.929], [8.737, 9.028, 18.484]]}, "run_times": ["melt and quench of 2 cells with the learned potential PET-MAD, 64 runs (192 atoms): 3,184 to 7,906 s each on 4 vCPUs (AMD EPYC, Intel Xeon).", "r²SCAN relaxation, 128 runs (192 atoms): 1,016 to 10,690 s each on 16 vCPUs (AMD EPYC, Intel Xeon).", "HSE06 single point, 4 runs (192 atoms): 844 to 1,442 s each on 16 vCPUs (AMD EPYC)."]}